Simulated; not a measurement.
{"formula": "Ti3O5(OH)2", "space_group": "C2/m", "property": "refractive index and optical absorption", "method": {"name": "r²SCAN+rVV10 by independent particles, moved to HSE06's gap, without excitons, local fields, phonons or spin–orbit coupling", "program": "dft", "known_error": "In our tests on 54 crystals with direct gaps over 1.2 eV, it missed the refractive index measured below the gap by 3% on average, while Abbe numbers were about a quarter too high, and absorption near the edge was often only half the measured."}, "notes": ["Local fields would lower the index and the absorption most for light polarised perpendicular to its layers. In our tests on four layered semiconductors, that index less the one within the layers was 0.2 to 0.6 too high, so a large birefringence may be half the real one, and a small one many times too small or of the wrong sign.", "The onsets share the error of HSE06's gap. In our tests on 35 oxides of early transition metals to which it gave over 4 eV, HSE06's gap was always wider than the measured one, mostly an edge of absorption, by 1.0 eV on average.", "Coordinates of k are in the reciprocal axes of the conventional cell.", "The remaining notes are on the crystal's structure and ground state.", "In a wide-gap oxide of Ti, V, Nb, Ta, Mo or W, the gap in r²SCAN+rVV10 is typically 0 to 15% below the measured edge of absorption, by our tests."], "structure": {"cell": {"a": 15.793, "b": 3.724, "c": 9.412, "beta": 98.29}, "sites": [["Ti", "4i", 0.1229, 0, 0.349], ["Ti", "4i", 0.1736, 0, 0.0172], ["Ti", "4i", 0.2286, 0, 0.7162], ["O", "4i", 0.0131, 0, 0.3581], ["O", "4i", 0.0779, 0, 0.1165], ["O", "4i", 0.133, 0, 0.8322], ["O", "4i", 0.1695, 0, 0.545], ["O", "4i", 0.2393, 0, 0.244], ["O", "4i", 0.2936, 0, 0.9545], ["O", "4i", 0.3467, 0, 0.6699], ["H", "4i", 0.0163, 0, 0.104], ["H", "4i", 0.044, 0, 0.6983]], "relaxed_in": "r²SCAN+rVV10", "starting_structure": "a calculated one from the Materials Project"}, "values": {"refractive_index_at_long_wavelengths": 2.02, "electronic_permittivity": 4.08, "refractive_index_at_589_nm": 2.08, "refractive_index_at_589_nm_by_polarisation": {"along b": 2.03, "at 25° from a": 2.05, "at 33° from c": 2.15}, "birefringence_at_long_wavelengths": 0.108, "birefringence_at_589_nm": 0.115, "abbe_number": 25, "onset_of_direct_absorption_at_1_per_μm_eV": 4.84, "onset_above_band_gap_eV": 0.06, "onset_of_direct_absorption_at_10_per_μm_eV": 5.04, "direct_absorption_at_589_nm_per_μm": 0, "efficiency_of_an_ideal_solar_cell_0.5_μm_thick_by_direct_absorption_percent": 0.0}, "ground_state": {"method": "r²SCAN+rVV10", "program": "dft", "energy_above_hull_meV_per_atom": 89, "magnetic_order": "none"}, "notes_on_the_results": {"notes": ["Every transition is moved up by 1.25 eV, which makes the least direct gap 4.83 eV, as in HSE06. The band gap in HSE06 is 4.78 eV, and without phonons nothing is absorbed between the two.", "The transition across r²SCAN+rVV10's least direct gap, at a point near k = (0.3, 0, 0.2), is weak: its Kane energy 2|p|²/m is 0.11 eV, as a mean over polarisations. The first transition at that point whose mean Kane energy is 1 eV or more lies 1.23 eV higher.", "Some polarisation reaches 1 per μm at 4.83 eV, and at 5.06 eV all of them do, a spread of 0.22 eV. The first polarisation lies along b and the last at 32° from c, 90° apart.", "Up to 12 eV, the mean ε₂, smoothed, has peaks of 6.7 at 5.9 eV, 6.0 at 6.7 eV and 5.2 at 9.7 eV.", "The remaining notes are on the crystal's structure and ground state.", "Another structure of this formula, one from the Materials Project in space group Cm, lies 38 meV per atom below the crystal."]}, "run_times": {"this_property": ["HSE06 single point with band energies (24 atoms, 25 k-points, bands at 11 k-points): 34 s on 16 vCPUs (AMD EPYC).", "r²SCAN+rVV10 single point with independent-particle optics, 2 runs (24 atoms, 81 k-points): 16 s (1 k-point for the optics, 69 empty bands) and 3.6 min (94 empty bands) on 16 vCPUs (AMD EPYC).", "Together these used 72 vCPU-minutes."]}}